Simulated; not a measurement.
{"fragment": "CH2CCH", "formula": "C3H3", "face": "Cu(111)", "about": "Part of a network of reactions for the thermal atomic layer deposition of Cu on itself. The slab was cut from the crystal at rev-vdW-DF2's lattice (a = 3.608 Å), and is 6.2 Å thick, with its lowest 50% of atoms held. In rev-vdW-DF2's tests of this slab with Cl, CO and an adatom, a finer k-mesh than the energies' moved an energy of adsorption by up to 0.02 eV (1.4%), a wider cell (where the site was the same) by 0.03 eV (2.2%), and more held layers by 0.04 eV (3.0%), where the percentages are of those energies' mean size.", "method": "Plane-wave PAW DFT. rev-vdW-DF2 made the structures and vibrations, from starts that learned potentials proposed, and r²SCAN+rVV10, optB88-vdW and RPBE are single points on those structures. optB88-vdW is close kin to rev-vdW-DF2, so their agreement shows little, and RPBE has no dispersion, so it binds large fragments too weakly. A star marks what is adsorbed. Each fragment is alone in its cell on a clean face, where a film that grows is crowded and rough. Energies are electronic, with no zero-point energy unless they say so. The slab is Cu64, with its lowest 32 atoms held, in a cell of 0.90 nm² by 22.5 Å, with a dipole correction. Its k-mesh is 2×2 shifted for structures and 4×4 shifted for energies, which are extrapolated from a Gaussian smearing of 0.2 eV. Each energy had a search for lower electronic states. rev-vdW-DF2's also tested for a magnet, and the other methods have spin only where it found one. Free molecules and solids were relaxed in rev-vdW-DF2 too, in cells and meshes of their own, and each method has one cutoff for them and the slab. Atoms count as bonded within 1.22 times the sum of their covalent radii plus 0.1 Å, and hollows of different stacking aren't told apart. Wavenumbers are with the slab held still, so by the reduced mass the stretch of a bond to one of its atoms is too low, by up to about half where that atom is much the lighter.", "search": "The learned potential PET-MAD relaxed 112 starts, which were made by docking it at random sites. It then tried 64 changes to the lowest. Another learned potential relaxed 144 more starts. DFT relaxed 2 of the proposed structures.", "known_errors": ["Against 9 binding energies of H, O and small molecules on Ru, Rh and Ir, derived from measurements, the mean absolute error was 0.33 eV (29% of the mean size) in rev-vdW-DF2, 0.49 (43%) in r²SCAN+rVV10, 0.33 (29%) in optB88-vdW and 0.29 (25%) in RPBE. In rev-vdW-DF2, all of them were too strong. RPBE's error is mostly that of NH₃ and two alkanes, which it binds too weakly or not at all. In rev-vdW-DF2, 7 differences between them of over 0.2 eV (0.61 on average) were 25% off, and 100% had the right sign. So rev-vdW-DF2 missed our pass mark (0.2 eV and 25%, with differences under 50% off and 85% right in sign). Trends between faces are barely tested. No measured case had a halogen, a precursor or a large ligand, or was on Mo or a compound.", "A random 75 early fragments were searched again, about three times as hard and from another seed. In rev-vdW-DF2 that found a state over 0.1 eV lower (3% of a mean formation energy) in 6 of them, by at most 0.8 eV. The larger ones among them had had about 50 to 65 starts on PET-MAD, where later ones have 112."], "first_starts_that_became_something_else_on_PET-MAD": {"CH2CHC*": 2}, "formation_energy_eV": {"reaction": "3 CH4(g) → CH2CCH* + 4.5 H2(g)", "rev-vdW-DF2": 4.44, "r²SCAN+rVV10": 4.54, "optB88-vdW": 4.47, "RPBE": 5.51, "range": "1.07 eV, 23% of their mean size (0.10 eV without RPBE)", "signs": "agree"}, "in_rev-vdW-DF2": {"bonded": "C to 3 Cu (×2); C to 1 Cu", "bonds_to_the_slab_Å": {"C1–Cu(s)": [2.1, 2.1, 2.13], "C3–Cu(s)": [2.24, 2.27, 2.3], "C4–Cu(s)": [2.13]}, "own_bonds_Å": {"C1–H2": 1.1, "C1–C3": 1.33, "C3–C4": 1.37, "C4–H5": 1.09, "C4–H6": 1.09}, "bader_charge_e": -0.45, "bader_charges_e": {"C1": -0.26, "H2": 0.1, "C3": -0.38, "C4": -0.05, "H5": 0.07, "H6": 0.07}, "work_function_eV": {"clean": 5.02, "with_it": 4.31}, "d_band_centre_of_the_bonded_atoms_when_clean_eV": -2.44, "largest_move_of_a_slab_atom_Å": 0.14, "wavenumbers_cm-1": "89 142 169 193 249 301 430 552 764 772 937 979 981 1383 1696 2993 3010 3092", "structure_Å": "C1 0.00 0.00 1.53; H2 -0.57 -0.34 2.40; C3 1.17 0.60 1.72; C4 2.28 1.24 2.21; H5 3.14 0.64 2.55; H6 2.19 2.25 2.62; Cu(s) 1.25 -0.89 0.05; Cu(s) -0.13 1.50 0.06; Cu(s) -1.29 -0.77 0.06; Cu(s) 2.52 1.44 0.10"}, "run_times": ["a search for a fragment's poses with the learned potential PET-MAD (70 atoms): 470 s on 16 vCPUs (Intel Xeon).", "relaxations with a learned potential, and not DFT (70 atoms): 18 s on one shared H100.", "rev-vdW-DF2 relaxation of a slab, 3 runs (64 to 70 atoms): 33 to 96 s each on 16 vCPUs (AMD EPYC).", "rev-vdW-DF2 single point on a slab, with a search for lower electronic states, 3 runs (64 to 70 atoms): 61 to 405 s each on 16 vCPUs (AMD EPYC, Intel Xeon).", "r²SCAN+rVV10 single point on a slab, with a search for lower electronic states, 2 runs (64 to 70 atoms): 156 to 275 s each on 16 vCPUs (AMD EPYC).", "optB88-vdW single point on a slab, with a search for lower electronic states, 2 runs (64 to 70 atoms): 51 to 98 s each on 16 vCPUs (AMD EPYC).", "RPBE single point on a slab, with a search for lower electronic states, 2 runs (64 to 70 atoms): 42 to 103 s each on 16 vCPUs (AMD EPYC, Intel Xeon).", "rev-vdW-DF2 force constants of an adsorbate by finite differences in the DFT code (70 atoms): 628 s on 16 vCPUs (AMD EPYC)."]}